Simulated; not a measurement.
{"formula": "C18H16CdN14O2", "space_group": "P-1", "property": "band gap under pressure", "method": {"name": "r²SCAN+rVV10, from cells of slightly less and more volume with the shape and atoms relaxed, at 0 K", "program": "dft", "known_error": "In our tests of r²SCAN on nine mostly stiff crystals without moments, the gap's dE/d ln V was on average 1.0 eV from the measured one and its dE/dP 7 meV per GPa, though a soft crystal's error per GPa can be many times that."}, "notes": ["Its molecules, chains or layers are only weakly bound to one another, so the modulus, and any slope per GPa, is rough.", "The remaining notes are on the crystal's structure and ground state.", "The gap in r²SCAN+rVV10 is typically 20 to 30% too narrow, by our tests."], "structure": {"cell": {"a": 7.57, "b": 7.835, "c": 8.785, "alpha": 99.75, "beta": 94.99, "gamma": 108.7}, "sites": [["Cd", "1a", 0, 0, 0], ["C", "2i", 0.1252, 0.3573, 0.2963], ["C", "2i", 0.152, 0.2307, 0.4937], ["C", "2i", 0.2632, 0.7318, 0.5141], ["C", "2i", 0.2864, 0.5732, 0.5499], ["C", "2i", 0.3639, 0.901, 0.6111], ["C", "2i", 0.4095, 0.5831, 0.681], ["C", "2i", 0.397, 0.9081, 0.1597], ["C", "2i", 0.4891, 0.9138, 0.7427], ["C", "2i", 0.5089, 0.7527, 0.7767], ["O", "2i", 0.2019, 0.2476, 0.9003], ["N", "2i", 0.0594, 0.1779, 0.2473], ["N", "2i", 0.0759, 0.0969, 0.3718], ["N", "2i", 0.1722, 0.6951, 0.0025], ["N", "2i", 0.1878, 0.398, 0.4522], ["N", "2i", 0.234, 0.8749, 0.0664], ["N", "2i", 0.2927, 0.6227, 0.0533], ["N", "2i", 0.4364, 0.7525, 0.153], ["H", "2i", 0.1329, 0.4565, 0.2235], ["H", "2i", 0.1719, 0.2142, 0.6129], ["H", "2i", 0.1683, 0.7253, 0.4118], ["H", "2i", 0.2277, 0.3755, 0.9556], ["H", "2i", 0.3251, 0.2445, 0.8747], ["H", "2i", 0.3476, 1.0244, 0.5823], ["H", "2i", 0.4304, 0.4602, 0.7077], ["H", "2i", 0.3964, 0.24, 0.1212]], "relaxed_in": "r²SCAN+rVV10", "starting_structure": "a measured one from the Crystallography Open Database"}, "values": {"gap_slope_with_pressure_meV_per_GPa": -55.1, "gap_slope_with_log_volume_eV": 1.27, "least_direct_gap_slope_with_log_volume_eV": 1.32, "hydrostatic_bulk_modulus_GPa": 23.0}, "ground_state": {"method": "r²SCAN+rVV10", "program": "dft", "energy_above_hull_meV_per_atom": 238, "band_gap_eV": 3.55, "magnetic_order": "none"}, "notes_on_the_results": {"notes": ["With 2% less and more volume (steps of 0.02 in ln V), and the shape and atoms relaxed, the pressure changes by +0.50 and −0.42 GPa, which is a bulk modulus of 23.0 GPa. Each 1% of volume changes a by 0.49%, b by 0.13% and c by 0.51%, and the angles too.", "The r²SCAN+rVV10 gap changes by −26 meV when squeezed and by +25 meV when stretched, so dE/d ln V is 1.27 eV and dE/dP is −55.1 meV per GPa.", "The least direct gap changes by −28 meV when squeezed and by +25 meV when stretched, so its dE/d ln V is 1.32 eV and its dE/dP is −57.3 meV per GPa."]}, "run_times": {"this_property": ["r²SCAN+rVV10 relaxation in a fixed cell, 11 runs (51 atoms, 96 k-points): from 31 s (1 step) to 4.6 min (9 steps) on 16 vCPUs, summing to 22 min.", "r²SCAN+rVV10 single point with band energies, 3 runs (51 atoms, 3×3×3 k-mesh, bands at 53 k-points): 12 to 58 s each on 16 vCPUs, summing to 99 s.", "Together these used 6.4 vCPU-hours."]}}